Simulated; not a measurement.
{"formula": "EuPdTl2", "space_group": "Cmcm", "property": "orbital make-up of the electronic states", "method": {"name": "r²SCAN, with Löwdin's projections of the states", "program": "our DFT code", "known_error": "In our tests on 61 crystals, our DFT code and VASP agreed within 0.05 eV on a centre and 1 point on a share nine times in ten, but another choice of orbitals often changes a share by 10 to 60% of itself, and typically moves a centre by 0.1 eV, or by 0.3 for an early metal's d and 0.7 for a metal's p."}, "notes": ["Our DFT code projects the states on free atoms' orbitals, made orthogonal by Löwdin's method, and our own script averages over energy, so counts and shares are approximate.", "A shell's centre is the mean energy of the middle 80% of its filled states, over all its element's atoms, and its marks are the means around their 10% and 90% points. Its count includes its share of the bonds, so a formally empty shell has one too.", "Energies are from the Fermi level, and states are counted down to −12 eV, or −17 for Eu 5d, Tl 6s and Tl 6p. A shell may have gaps between its marks, so its centre is a mean and needn't be a level. Weight in a distant band can pull a mark far out, and the centre too.", "Densities of states are of both spins, and are converged to about 5%, except beside narrow peaks and in dips. Those at the Fermi level are averaged over about 0.1 eV, so beside a steep edge they take in its tail.", "The rest of the states lies in shells that aren't named, such as most elements' outer s, or in no orbital, as between the atoms. Most metals' empty p shells aren't projected on, so their neighbours' counts and shares take in part of that weight.", "The d shell of Eu is wide enough to take in part of the neighbours' states, so its weight in the filled states and at the Fermi level can be too high.", "These states are calculated without spin–orbit coupling, which would split Eu 4f and Tl 6p.", "The remaining notes are on the crystal's structure and ground state.", "r²SCAN puts Eu's filled 4f levels too high, which narrows the gap of a compound of divalent Eu or closes it, and its volume can be 5% too small.", "r²SCAN can choose the wrong magnetic order in a metal."], "caution": "The crystal's structure or ground state is in some doubt; see the notes after the results.", "structure": {"cell": {"a": 4.473, "b": 10.915, "c": 8.168}, "sites": [["Eu", "4c", 0, 0.0676, 0.25], ["Pd", "4c", 0, 0.7834, 0.25], ["Tl", "8f", 0, 0.3562, 0.0497]], "relaxed_in": "r²SCAN", "starting_structure": "a measured one from the Crystallography Open Database"}, "values": {"filled_shells": {"Eu 5d": {"electrons_per_atom": 1.5, "centre_eV": -3.23, "lower_mark_eV": -8.2, "upper_mark_eV": -0.4}, "Eu 4f": {"electrons_per_atom": 6.9, "centre_eV": -0.38, "lower_mark_eV": -0.5, "upper_mark_eV": -0.3}, "Pd 4d": {"electrons_per_atom": 9.3, "centre_eV": -2.97, "lower_mark_eV": -3.8, "upper_mark_eV": -2.0}, "Tl 6s": {"electrons_per_atom": 1.3, "centre_eV": -6.71, "lower_mark_eV": -8.7, "upper_mark_eV": -2.4}, "Tl 6p": {"electrons_per_atom": 1.9, "centre_eV": -2.55, "lower_mark_eV": -7.1, "upper_mark_eV": -0.4}}, "states_at_the_fermi_level_per_eV_per_atom": 0.62, "mean_states_per_eV_per_atom_in_ranges_from_the_fermi_level": {"−1.5 to 0 eV": 1.58, "−0.3 to 0 eV": 1.08, "0 to 0.3 eV": 0.57, "0 to 1.5 eV": 0.47}, "shares_at_the_fermi_level_percent": {"Tl 6p": 42, "Eu 4f": 21, "Eu 5d": 18, "Pd 4d": 7, "Tl 6s": 6, "the rest": 6}, "states_at_the_fermi_level_per_eV_per_atom_of_its_element": {"Eu 5d": 0.44, "Eu 4f": 0.53, "Pd 4d": 0.19, "Tl 6s": 0.076, "Tl 6p": 0.52}}, "ground_state": {"method": "r²SCAN", "program": "our DFT code", "energy_above_hull_meV_per_atom": 0, "magnetic_order": "ferromagnetic", "kind_of_order_is_decided_in_this_method": false}, "notes_on_the_results": {"notes": ["Within 1.5 eV of the Fermi level the density of states, per eV and atom and averaged over about 0.1 eV, is highest (7.57) at −0.40 eV. It stays above half of that from −0.47 to −0.28 eV. Within 1.5 eV of the Fermi level it is lowest (0.31) at the lower end of that range.", "The remaining notes are on the crystal's structure and ground state.", "The magnetic order is undecided, since the lowest states are too close to rank with confidence."]}, "run_times": {"this_property": ["Our DFT code, r²SCAN single point with density of states (8 atoms, 405 k-points, 2,048-point k-mesh for the density of states, spin-polarised): 69 s on 16 vCPUs (AMD EPYC)."]}}